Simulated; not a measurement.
{"formula": "Pb3P4O13", "space_group": "P-1", "property": "spin–orbit splittings at the band edges", "method": {"name": "r²SCAN with spin–orbit coupling", "program": "dft", "known_error": "In our tests on 11 semiconductors with no atom heavier than tellurium, r²SCAN's split-off energies were typically 5% under the measured ones (in Carrier and Wei, arXiv:cond-mat/0403409), while its gaps are usually too narrow, and its spin splittings have had only one test against measurement (Sakano et al., arXiv:1205.3005)."}, "notes": ["The bands, and so the gap, were made self-consistent with spin–orbit coupling, with no atom moved.", "The crystal has an inversion, which with time reversal keeps every level twofold, so no band's spins are split.", "Coordinates of k are in the reciprocal axes of the conventional cell.", "The remaining notes are on the crystal's structure and ground state.", "The gap in r²SCAN is typically 20 to 30% too narrow, by our tests.", "With spin–orbit coupling a gap in r²SCAN is usually too narrow, so it needn't be nearer the real one than the gap without."], "caution": "The crystal's structure or ground state is in some doubt; see the notes after the results.", "structure": {"cell": {"a": 7.371, "b": 7.857, "c": 10.224, "alpha": 102.07, "beta": 104.26, "gamma": 94.49}, "sites": [["Pb", "2i", 0.1933, 0.2307, 0.1495], ["Pb", "2i", 0.2542, 0.0218, 0.7707], ["Pb", "2i", 0.2934, 0.7729, 0.384], ["P", "2i", 0.1377, 0.4594, 0.8622], ["P", "2i", 0.1673, 0.1968, 0.4908], ["P", "2i", 0.3142, 0.8055, 0.0326], ["P", "2i", 0.3617, 0.5351, 0.6636], ["O", "2i", 0.0386, 0.1754, 0.582], ["O", "2i", 0.0374, 0.4849, 0.2182], ["O", "2i", 0.0745, 0.1483, 0.3353], ["O", "2i", 0.1165, 0.2832, 0.8952], ["O", "2i", 0.1574, 0.8872, 0.9465], ["O", "2i", 0.2279, 0.5982, 0.0054], ["O", "2i", 0.2353, 0.4083, 0.5239], ["O", "2i", 0.3001, 0.4632, 0.7841], ["O", "2i", 0.321, 0.7167, 0.6583], ["O", "2i", 0.3467, 0.1112, 0.5291], ["O", "2i", 0.3448, 0.8792, 0.1875], ["O", "2i", 0.4349, 0.4938, 0.3155], ["O", "2i", 0.4934, 0.8103, 0.9877]], "relaxed_in": "r²SCAN", "starting_structure": "a measured one from the Crystallography Open Database"}, "values": {"r²SCAN_gap_without_the_coupling_eV": 4.6, "r²SCAN_gap_with_the_coupling_eV": 4.17, "valence_top_at": "zone-boundary point k = (0, 0, 0.5)", "conduction_bottom_at": "zone-boundary point k = (0.5, 0.5, −0.5)", "valence_spin_splitting_meV": 0, "valence_spin_splitting_coefficient_α_eV_Å": 0, "conduction_spin_splitting_meV": 0, "conduction_spin_splitting_coefficient_α_eV_Å": 0}, "ground_state": {"method": "r²SCAN", "program": "dft", "energy_above_hull_meV_per_atom": 0, "magnetic_order": "none"}, "notes_on_the_results": {"notes": ["Without the coupling, neither edge is a threefold level that lies clear of the other bands, so no split-off energy is given.", "The remaining notes are on the crystal's structure and ground state.", "The ground state's band edges weren't searched for again with spin–orbit coupling, so its gap with that may be too wide."]}, "run_times": {"this_property": ["r²SCAN+SOC single point with band energies (40 atoms, 18 k-points, with a search for the band edges over many further k-points): 36 s on 16 vCPUs (AMD EPYC)."]}}